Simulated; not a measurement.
{"film": "amorphous GeS₂", "guest": "Os", "charge": "0", "method": "Plane-wave PAW DFT in our DFT code, at Γ, in fixed periodic cells with one added atom of the guest. Many starts were proposed by a learned potential, and r²SCAN found every structure here, with a cutoff of 330 eV, coarse grids and a held total spin. Energies are single points at those structures, with a free spin and the program's search for lower electronic states, in r²SCAN, r²SCAN+rVV10 and PBEsol at 570 eV, and in HSE06 and DD-PBE0 at 510 eV. (The cutoffs are smooth, and the program's warnings quote their upper ends, 10% higher.) Another method may prefer another site, spin or path than r²SCAN's. DD-PBE0 is PBE0 with 1/ε∞ of exact exchange, here 0.23. A full shell with a wide gap was tested for a magnetic state only in r²SCAN. There is no spin–orbit coupling, and no thermal or zero-point term. A cell's highest filled and lowest empty Kohn–Sham levels are given where they lie at the guest, shifted for its images, which can put them outside the gap.", "cells": "The film is modelled by 6 periodic cells, with no surface, which were chosen from 10 for a low energy and a wide gap. First a learned NEP potential quenched them from the melt at a median rate of about 0.5 K/ps under 0.3 GPa, and the learned PET-MAD-S 1.6 annealed those. r²SCAN, in an earlier build of our DFT code, then aged each by keeping whichever of over 100 local disturbances lowered it, and r²SCAN+rVV10 relaxed it to zero stress. This record uses 2 of them. ", "check_against_measurements": "This film and charge haven't been checked. In the method's main check, which it missed, singly charged ions' barriers in SiO₂ and As₂Se₃ were about a quarter too low. Six looser comparisons were from 56% too low to 31% too high, and four disputed or doubtful measurements were missed by factors of 2 to 9.", "known_errors": "Cells' barriers scatter by a median 21% of their mean. A missed chain leaves a barrier too high, and a missed site too low. Searched twice as hard from another seed, 11 barriers under 2.8 eV moved by a mean of 7% (37% at worst). Higher ones are usually too high: 11 moved by a mean of 12% (39% at worst), mostly downwards. The RPA, at r²SCAN's structures, differed from 113 full shells' barriers by a mean of 4%, and VASP's r²SCAN from 14 barriers by 1%. In cells four times as large, 9 barriers at charge +1 moved by a mean of 1.4%, and 3 other saddles weren't found again. Real films have rarer and deeper traps, and other defects, than a few small cells do.", "film_alone": {"atoms_in_a_cell": {"Ge": 34, "S": 68}, "density_g_per_cm3": 2.77, "r²SCAN_permittivity_at_Γ_as_a_median_of_three_cells": {"static": 6.29, "optical": 4.33}, "flaws_summed_over_these_cells": {"Ge with 2 bonds": 3, "Ge with 3 bonds": 2}}, "definitions": "A cell's barrier is the highest top on the lowest chain of hops found that takes the guest from its lowest site to a site at least 10 Å away, and counts from the lowest site. The search, in r²SCAN, pulled the guest from the low sites in many directions, ran elastic bands between some of them, converged the saddles that mattered, and relaxed to both sides of each. The other methods were run only at the first site and r²SCAN's one or two highest tops, so they can miss their own highest. It's that atom's own barrier, with no field and no other defect. The charge is the whole cell's, and the barrier has no correction for its images. The film's strain energy is that of its atoms as they stand, with the guest taken away, over the untouched film. Its lasting change compares the last site with the first, each emptied and relaxed. Two of the film's atoms count as bonded up to 0.33 Å over their covalent radii's sum, unless both are Si, Ge, B or P and they share two or more N, O or C neighbours. A bond is listed as broken or made only if their distance also changes by over 0.5 Å, and a metal's contacts with metals, Si or Ge aren't listed.", "this_charge's_mean_energy_over_the_stablest_at_mid-gap_eV": {"r²SCAN": 0.0, "HSE06": 0.0}, "mean_barrier_eV": {"r²SCAN": 2.84, "r²SCAN+rVV10": 2.79, "PBEsol": 2.54, "HSE06": 3.02, "DD-PBE0": 3.02}, "methods_spread_percent_of_r²SCAN's": 17, "methods_agree_on_the_cells'_order": true, "rates": {"about": "log₁₀ of the rate a second of such a move, from each method's mean barrier, with an assumed prefactor of 10¹³ a second, no field, and the film and the charge unchanged. An error of 0.2 eV is 1.5 powers of ten at 400 °C.", "100 °C": {"r²SCAN": -25.4, "r²SCAN+rVV10": -24.7, "PBEsol": -21.3, "HSE06": -27.8, "DD-PBE0": -27.8, "r²SCAN's_slowest_and_fastest_cells": [-28.8, -22.1]}, "400 °C": {"r²SCAN": -8.3, "r²SCAN+rVV10": -7.9, "PBEsol": -6.0, "HSE06": -9.6, "DD-PBE0": -9.6, "r²SCAN's_slowest_and_fastest_cells": [-10.2, -6.4]}}, "by_cell": {"cell 1": {"search": "8 paths that a learned potential proposed, 488 pulls (160 of them drawing together atoms of the film that had lost a bond) and 23 bands met 437 sites and 62 converged saddles, in 32,572 force calls, of which the last 5,270 gained little or nothing.", "barrier_eV": {"r²SCAN": 3.09, "r²SCAN+rVV10": 3.04, "PBEsol": 2.6, "HSE06": 3.32, "DD-PBE0": 3.33}, "r²SCAN": {"lowest_site": {"film's_bonds_changed": {"broken": {"Ge–S": 2, "S–S": 2}, "made": {"Ge–S": 2}}, "neighbours_Å": "S 2.17, S 2.24, S 2.33, S 2.36, S 2.38", "guest's_Bader_charge_e": 0.89, "cell's_moment_μB": 0, "highest_filled_level": {"share_on_the_guest": 0.37}, "lowest_empty_level": {"share_on_the_guest": 0.37}, "film's_strain_energy_eV": 5.17, "atoms_within_3.6_Å_of_the_guest_xyz": "S 1.22 -0.70 -1.66; S -1.53 1.54 -0.53; S 1.06 1.58 1.35; S 0.42 -1.59 1.68; S -1.65 -1.54 -0.77; Ge -0.46 3.05 0.70; Ge -1.68 -2.35 1.39; Ge 0.00 -2.60 -2.03"}, "highest_top": {"distance_from_the_lowest_site_Å": 9.6, "film's_bonds_changed_since_then": {"broken": {"Ge–S": 7, "S–S": 1}, "made": {"Ge–S": 7, "S–S": 2}}, "neighbours_Å": "S 2.23, S 2.28, S 2.34, S 2.42, S 2.59, S 2.63", "guest's_Bader_charge_e": 0.76, "cell's_moment_μB": 0, "highest_filled_level": {"share_on_the_guest": 0.29}, "film's_strain_energy_eV": 5.68, "atoms_within_3.6_Å_of_the_guest_xyz": "S 0.07 1.31 -1.80; S -1.41 -1.79 -0.08; S 1.57 -1.36 -1.08; S -0.10 -0.36 2.39; S 2.16 1.13 0.86; S -1.92 1.73 0.50; Ge -0.89 1.80 2.52; Ge 3.25 -0.72 0.15; Ge -2.16 -1.60 2.12"}, "hops": [{"top_eV": 2.63, "top_is": "the highest point of a pull or a band, as no saddle converged", "neighbours_at_the_top_Å": "S 2.12, S 2.28, S 2.31, S 2.35, Ge 2.53", "next_site_eV": 1.11, "neighbours_there_Å": "S 2.06, S 2.26, S 2.29, S 2.31, Ge 2.46", "guest_moves_Å": 2.1, "film's_largest_move_Å": 3.7, "lesser_sites_passed": 3}, {"top_eV": 2.21, "top_is": "the highest point of a pull or a band, as no saddle converged", "neighbours_at_the_top_Å": "S 2.07, S 2.30, S 2.31, S 2.36", "next_site_eV": 0.31, "neighbours_there_Å": "S 2.29, S 2.37, S 2.39, S 2.42, S 2.42, S 2.45", "guest_moves_Å": 2.4, "film's_largest_move_Å": 2.1, "lesser_sites_passed": 4}, {"top_eV": 2.14, "neighbours_at_the_top_Å": "S 2.13, S 2.19, S 2.21, S 2.33", "next_site_eV": 0.79, "neighbours_there_Å": "S 2.08, S 2.26, S 2.34, S 2.34, S 2.40", "guest_moves_Å": 1.8, "film's_largest_move_Å": 2.8, "lesser_sites_passed": 1}, {"top_eV": 3.06, "top_is": "the highest point of a pull or a band, as no saddle converged", "neighbours_at_the_top_Å": "S 2.20, S 2.21, S 2.35, S 2.57, S 2.93", "next_site_eV": 0.61, "neighbours_there_Å": "S 2.13, S 2.21, S 2.29, S 2.32, S 2.45", "guest_moves_Å": 5.6, "film's_largest_move_Å": 4.7, "lesser_sites_passed": 8}, {"top_eV": 2.9, "neighbours_at_the_top_Å": "S 2.17, S 2.19, S 2.25, S 2.31", "next_site_eV": 1.88, "neighbours_there_Å": "S 2.18, S 2.21, S 2.32, S 2.38, S 2.39", "guest_moves_Å": 3.2, "film's_largest_move_Å": 2.9, "lesser_sites_passed": 1}, {"top_eV": 3.09, "neighbours_at_the_top_Å": "S 2.23, S 2.28, S 2.34, S 2.42, S 2.59, S 2.63", "next_site_eV": 2.08, "neighbours_there_Å": "S 2.15, S 2.17, S 2.25, S 2.25", "guest_moves_Å": 0.7, "film's_largest_move_Å": 2.4, "lesser_sites_passed": 1}], "film's_bonds_changed_at_the_end": {"broken": {"Ge–S": 9, "S–S": 1}, "made": {"Ge–S": 7, "S–S": 2}}, "lasting_change_in_the_film_eV": -2.5}}, "cell 2": {"search": "5 paths that a learned potential proposed, 269 pulls and 19 bands met 285 sites and 37 converged saddles, in 18,094 force calls, of which the last 582 gained little or nothing.", "barrier_eV": {"r²SCAN": 2.6, "r²SCAN+rVV10": 2.54, "PBEsol": 2.49, "HSE06": 2.72, "DD-PBE0": 2.7}, "r²SCAN": {"lowest_site": {"film's_bonds_changed": {"broken": {"S–S": 1}, "made": {"Ge–S": 1}}, "neighbours_Å": "S 2.20, S 2.23, S 2.33, S 2.39, S 2.42", "guest's_Bader_charge_e": 0.8, "cell's_moment_μB": 0, "lowest_empty_level": {"share_on_the_guest": 0.37}, "film's_strain_energy_eV": 3.34, "atoms_within_3.6_Å_of_the_guest_xyz": "S -0.82 -1.63 1.23; S 1.18 1.55 1.09; S -0.68 -0.14 -2.23; S -2.09 1.13 0.27; S 2.09 -1.19 -0.32; Ge 3.13 0.83 0.17; Ge -2.92 -0.70 1.49; Ge -2.69 0.83 -1.95"}, "highest_top": {"distance_from_the_lowest_site_Å": 7.7, "film's_bonds_changed_since_then": "none", "neighbours_Å": "S 2.23, S 2.24, S 2.29, S 2.32, S 2.83, S 3.07", "guest's_Bader_charge_e": 0.75, "cell's_moment_μB": 0, "lowest_empty_level": {"share_on_the_guest": 0.11}, "film's_strain_energy_eV": 4.52, "atoms_within_3.6_Å_of_the_guest_xyz": "S 0.50 -0.29 2.15; S -0.62 -2.15 -0.21; S -2.17 0.16 0.74; S 0.17 0.50 -2.26; S 2.78 -0.52 -0.08; S -0.91 2.93 0.19; Ge -1.31 -1.80 2.39; Ge -2.91 -1.55 -0.60"}, "hops": [{"top_eV": 1.88, "neighbours_at_the_top_Å": "S 2.34, S 2.37, S 2.41, S 2.44, S 2.51, Ge 2.90, S 2.92", "next_site_eV": 0.88, "neighbours_there_Å": "S 2.26, S 2.29, S 2.33, S 2.39, S 2.52", "guest_moves_Å": 1.9, "film's_largest_move_Å": 0.9, "lesser_sites_passed": 1}, {"top_eV": 2.57, "neighbours_at_the_top_Å": "S 2.03, S 2.30, Ge 2.46, S 2.55", "next_site_eV": 1.71, "neighbours_there_Å": "S 2.03, S 2.33, Ge 2.38, S 2.44", "guest_moves_Å": 3.5, "film's_largest_move_Å": 2.0, "lesser_sites_passed": 3}, {"top_eV": 2.57, "neighbours_at_the_top_Å": "S 2.06, S 2.22, S 2.43, Ge 2.51, Ge 2.91", "next_site_eV": 0.77, "neighbours_there_Å": "S 2.31, S 2.34, S 2.42, S 2.42, S 2.44, S 2.47", "guest_moves_Å": 3.5, "film's_largest_move_Å": 2.4, "lesser_sites_passed": 9}, {"top_eV": 2.6, "neighbours_at_the_top_Å": "S 2.23, S 2.24, S 2.29, S 2.32, S 2.83, S 3.07", "next_site_eV": 1.37, "neighbours_there_Å": "S 2.22, S 2.22, S 2.37, S 2.38, S 2.40", "guest_moves_Å": 2.7, "film's_largest_move_Å": 1.3, "lesser_sites_passed": 3}, {"top_eV": 2.32, "neighbours_at_the_top_Å": "S 2.15, S 2.20, S 2.26, S 2.33", "next_site_eV": 0.44, "neighbours_there_Å": "S 2.31, S 2.33, S 2.33, S 2.36, S 2.36", "guest_moves_Å": 1.1, "film's_largest_move_Å": 1.9}, {"top_eV": 1.86, "neighbours_at_the_top_Å": "S 2.17, S 2.29, S 2.29, S 2.30", "next_site_eV": 0.99, "neighbours_there_Å": "S 2.13, S 2.28, S 2.41, S 2.44, Ge 2.53", "guest_moves_Å": 2.0, "film's_largest_move_Å": 1.7}], "film's_bonds_changed_at_the_end": {"broken": {"Ge–S": 4}, "made": {"Ge–S": 3}}, "lasting_change_in_the_film_eV": 0.58}}}, "doubts": ["Some of these results are doubtful; see the notes after them."], "notes_on_the_results": {"doubts": ["At the lowest site in cell 2, the guest binds to or undoes a flaw of the cell's own (Ge with 3 bonds), which may hold some of the charge, and may be rarer in a real film.", "In cell 2 the guest leaves the film damaged, so a lower way probably exists, which may be a collective one.", "The search in cell 2 was still finding lower chains or sites near its end."]}, "run_times": ["further relaxations at one charge, in r²SCAN at the searches' cutoff, in our DFT code, 2 runs (103 atoms): 159 to 173 s each on one H100.", "a stretch of the search for hops, in r²SCAN at the searches' cutoff, in our DFT code, 5 runs (103 atoms): 477 to 3,907 s each on one H100.", "searches for saddles and their ends with a learned potential, and not DFT, 4 runs (103 atoms): 629 to 844 s each on one shared H100.", "saddles from proposed paths, in r²SCAN at the searches' cutoff, in our DFT code, 2 runs (103 atoms): 209 to 337 s each on one H100.", "single points in r²SCAN, with the search for lower states, in our DFT code, 8 runs (102 to 103 atoms): 325 to 2,913 s each on 8 vCPUs (AMD EPYC 9755).", "single points in r²SCAN, then r²SCAN+rVV10, then PBEsol, with the search for lower states, in our DFT code, 6 runs (103 atoms): 612 to 1,564 s each on 8 vCPUs (AMD EPYC 9755).", "single points in HSE06, then DD-PBE0, with the search for lower states, in our DFT code, 6 runs (103 atoms): 42 to 92 s each on one H100.", "relaxations of the film with the guest taken out, in r²SCAN at the searches' cutoff, in our DFT code, 2 runs (102 atoms): 830 to 1,055 s each on 4 vCPUs (AMD EPYC 9755).", "bands that could complete a lower chain, in r²SCAN at the searches' cutoff, in our DFT code (103 atoms): 90 s on one H100."]}